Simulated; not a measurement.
{"material": "amorphous SiO₂/largely crystalline HfO₂ with an oxide layer of 75% Sn and 25% Ge", "family": "dipole layers between amorphous silica and largely crystalline hafnia", "design": {"dopant": "Sn", "codopant": "Ge", "share": 25}, "added_cations_1e14_per_cm2": {"Ge": 1.81, "Sn": 5.44}, "method": "Learned potentials made this structure. NEP89 quenched the two films, and PET-MAD relaxed them, and then, with every mass set to 25 u, melted the middle of the stack at 5000 K, held it at 3200 K for 4.5 ps, cooled it to 1400 K in 9 ps and then to 100 K, and relaxed it. r²SCAN at 500 eV (PAW, Γ point, dipole correction) then relaxed it for up to 12 steps, towards 0.12 eV/Å. Atoms tagged 0 stayed where the potentials put them, and those tagged 2 moved as one body. The undoped stacks' and crystalline oxides' values were calculated beforehand in the DFT code, with the same PAW files. A threshold shift is the vacuum step of a blank, which is the same stack with a layer of HfO₂, less this stack's.", "check_against_measurements": "This method missed its check: for six elements, differences between mean shifts were 0.32 V off, where 0.25 was allowed and predicting no change gives 0.44. That supports a large change's direction, and not its size. The other quantities are unchecked. No measured shift was compared for Ge. No measured shift was compared for Sn.", "limits": "There is no silicon channel, gate metal or fixed charge, and the layer was put at the interface by hand. The potentials have no explicit long-range electrostatics. PET-MAD's energies favour large dipoles more than r²SCAN's do, so it probably exaggerates differences between layers. The slab's free faces can set its gap. The melt's height is fixed by an assumed volume for each oxide, which the added thickness mostly repeats.", "note": "This is one small glass. Its step scatters from glass to glass by 0.6 to 1.2 V, depending on the layer, so only the mean of many is a prediction. A state's shares are as the DFT code divides it among the atoms, and another division would give other shares.", "zero_of_the_shifts": "The blank only adds HfO₂ to HfO₂, which should shift nothing, yet its vacuum step lies 0.26 ± 0.05 V from that of the stack with no layer, for an unknown cause. So the zero of these shifts is unsure by about that much, and those from the blank were mostly more negative than the measured ones.", "threshold_shift_of_all_cells_V": {"mean": 0.03, "standard_error": 0.074, "cells": 123, "mean_from_the_stack_with_no_layer": 0.295}, "r2SCAN": {"vacuum_step_hafnia_less_silica_eV": -2.673, "slab_gap_eV": 2.564, "highest_filled_state_shares": {"Si": 0.03, "O": 0.95, "Hf": 0.0, "Sn": 0.01, "Ge": 0.0}, "lowest_empty_state_shares": {"Si": 0.01, "O": 0.58, "Hf": 0.07, "Sn": 0.3, "Ge": 0.03}, "threshold_shift_V": 0.531, "largest_force_left_eV_per_angstrom": 0.092, "dopants": {"Ge": {"effective_coordination_number": 3.94, "oxygen_bond_angstrom": 1.758, "share_of_its_oxygens_on_Si": 0.25, "share_of_its_oxygens_on_Hf": 0.38}, "Sn": {"effective_coordination_number": 4.86, "oxygen_bond_angstrom": 2.028, "share_of_its_oxygens_on_Si": 0.31, "share_of_its_oxygens_on_Hf": 0.54}}, "Si_O_Si_bridges": 43, "oxygens_on_one_Si": 10, "O_O_bonds": 0}, "structure_from_the_learned_potentials": {"cell_angstrom": [10.5, 10.5, 29.0], "elements": "Si Si O O O Si O Si Si O O Si O O Si O O O O O O Si O O Si Si Si Si O O O Si O O O O Si O Si O O O O O Si O O O Si O O Si O Si O O Si O O O Si O Si O O O O O Si O Si O Hf O Hf O O O O O O O O O Hf Hf Hf Hf O O O O O O O Hf Hf Hf O O O O O Hf Hf O O O O Hf O Hf O O O Hf O Hf Hf O Hf O O Hf O O O O Hf Hf Hf O Hf O O O O O Hf O Hf O O O O O O Sn O O Ge Sn O O O O O Sn Sn O Sn O Sn O O O O Ge", "tags": "110100111011100001001011010000100110001000000011011111000101111100111011111111111121212121222112112221222221222212122122121212212121112121111222111111111111111111111111", "positions_angstrom": [[8.413, 5.34, 12.84], [5.78, 7.569, 9.405], [6.332, 1.3, 5.072], [2.602, 5.266, 12.636], [5.314, 8.679, 8.279], [4.929, 1.329, 5.925], [4.4, 1.597, 11.769], [7.767, 3.718, 10.459], [1.911, 9.34, 13.17], [9.841, 3.925, 6.799], [6.235, 3.405, 10.992], [9.12, 1.108, 11.685], [0.99, 3.612, 11.312], [1.359, 10.039, 5.318], [8.41, 9.022, 7.266], [3.289, 8.158, 5.498], [5.456, 6.79, 6.295], [8.358, 5.025, 11.246], [3.045, 9.826, 7.511], [9.927, 9.384, 6.837], [4.537, 6.647, 9.899], [8.284, 3.799, 7.26], [2.409, 1.655, 10.132], [9.285, 0.959, 13.287], [10.483, 0.13, 5.963], [10.116, 7.491, 12.092], [7.74, 1.018, 5.846], [6.879, 6.454, 6.989], [4.402, 2.863, 6.005], [0.426, 1.409, 6.833], [0.1, 1.102, 10.957], [3.821, 6.833, 6.278], [3.861, 0.31, 5.235], [4.897, 3.416, 13.444], [9.337, 4.298, 13.676], [8.003, 7.577, 6.661], [0.567, 2.962, 7.225], [3.082, 6.84, 7.756], [0.95, 2.326, 10.295], [7.867, 2.301, 6.832], [8.279, 9.181, 8.858], [9.19, 0.723, 5.092], [6.716, 6.516, 8.608], [3.444, 5.372, 5.651], [4.472, 10.071, 8.284], [1.948, 3.514, 6.65], [0.282, 2.689, 15.228], [4.225, 10.357, 9.841], [2.856, 9.693, 5.881], [9.058, 6.816, 13.125], [8.611, 2.474, 10.988], [3.493, 5.817, 8.958], [6.607, 8.266, 10.609], [9.399, 3.485, 15.077], [8.104, 3.951, 8.852], [0.556, 2.949, 8.843], [3.469, 4.04, 6.601], [1.743, 10.295, 14.45], [7.447, 10.14, 6.628], [9.289, 8.042, 10.85], [5.623, 2.518, 12.272], [2.614, 10.133, 11.942], [1.598, 5.104, 11.353], [0.54, 6.293, 11.548], [3.98, 4.497, 8.106], [5.157, 0.792, 7.459], [2.32, 5.359, 9.934], [8.17, 10.392, 11.16], [3.388, 0.675, 10.961], [7.414, 4.981, 6.564], [8.071, 8.987, 10.426], [0.481, 8.678, 12.754], [7.745, 6.659, 19.808], [4.181, 2.824, 18.317], [0.691, 1.324, 19.735], [0.662, 2.814, 18.334], [9.427, 2.637, 20.219], [7.653, 5.302, 18.231], [5.903, 0.721, 15.567], [2.465, 0.198, 19.879], [5.947, 2.728, 20.174], [0.802, 5.359, 17.998], [2.433, 9.619, 23.92], [5.994, 7.926, 20.3], [2.43, 2.935, 22.394], [4.353, 7.149, 16.622], [5.93, 8.184, 22.4], [9.314, 9.523, 17.801], [4.181, 6.78, 21.914], [9.499, 5.352, 19.927], [9.432, 9.615, 23.925], [7.68, 9.302, 22.107], [2.43, 1.558, 23.867], [9.476, 7.83, 20.348], [4.067, 5.529, 17.933], [4.183, 0.269, 23.492], [4.163, 6.548, 19.86], [9.365, 3.999, 18.475], [2.431, 6.809, 23.87], [0.681, 9.302, 22.104], [0.684, 6.781, 21.913], [6.222, 6.49, 15.625], [0.681, 4.052, 22.102], [5.931, 2.935, 22.394], [7.682, 0.268, 23.493], [2.429, 4.367, 23.921], [7.679, 6.782, 21.914], [2.596, 1.919, 16.334], [4.18, 1.531, 21.91], [7.681, 5.518, 23.493], [0.683, 1.53, 21.909], [9.431, 2.934, 22.394], [7.775, 8.153, 18.476], [5.932, 4.363, 23.924], [7.695, 2.794, 18.313], [4.181, 5.519, 23.495], [7.682, 1.53, 21.91], [6.064, 9.271, 18.641], [0.682, 5.518, 23.492], [9.432, 6.805, 23.867], [4.224, 1.363, 19.812], [4.181, 4.053, 22.106], [2.276, 7.968, 20.033], [9.431, 8.184, 22.398], [5.864, 8.609, 16.631], [4.184, 9.305, 22.103], [9.431, 1.554, 23.863], [1.013, 6.279, 14.854], [2.432, 8.185, 22.397], [7.712, 1.336, 19.739], [0.682, 0.269, 23.49], [5.824, 5.419, 19.938], [2.382, 3.993, 18.565], [5.923, 0.208, 20.094], [5.93, 9.613, 23.928], [2.446, 2.717, 20.209], [9.432, 4.365, 23.922], [2.424, 5.377, 19.994], [6.041, 4.039, 18.452], [7.52, 0.103, 18.085], [0.595, 6.698, 19.756], [5.932, 1.553, 23.862], [7.682, 4.053, 22.104], [5.928, 6.804, 23.869], [8.072, 2.622, 15.328], [7.392, 9.243, 14.324], [2.88, 8.044, 13.53], [10.402, 6.471, 16.434], [6.908, 5.358, 13.357], [6.755, 1.595, 12.904], [2.497, 6.39, 13.953], [7.653, 0.802, 14.505], [5.496, 3.666, 16.373], [2.704, 8.241, 16.626], [3.838, 5.88, 15.009], [9.493, 0.111, 16.11], [0.18, 7.834, 17.986], [0.873, 0.915, 15.796], [4.525, 1.713, 16.421], [9.437, 4.634, 16.337], [2.555, 9.312, 18.341], [4.314, 8.072, 18.536], [5.636, 4.729, 14.67], [8.849, 7.777, 16.154], [9.537, 0.156, 19.566], [4.307, 0.159, 18.016], [0.946, 10.492, 17.776], [7.193, 8.031, 15.526]]}, "structure_after_r2SCAN": {"cell_angstrom": [10.5, 10.5, 29.0], "elements": "Si Si O O O Si O Si Si O O Si O O Si O O O O O O Si O O Si Si Si Si O O O Si O O O O Si O Si O O O O O Si O O O Si O O Si O Si O O Si O O O Si O Si O O O O O Si O Si O Hf O Hf O O O O O O O O O Hf Hf Hf Hf O O O O O O O Hf Hf Hf O O O O O Hf Hf O O O O Hf O Hf O O O Hf O Hf Hf O Hf O O Hf O O O O Hf Hf Hf O Hf O O O O O Hf O Hf O O O O O O Sn O O Ge Sn O O O O O Sn Sn O Sn O Sn O O O O Ge", "tags": "110100111011100001001011010000100110001000000011011111000101111100111011111111111121212121222112112221222221222212122122121212212121112121111222111111111111111111111111", "positions_angstrom": [[8.529, 5.413, 12.722], [5.795, 7.578, 9.406], [6.332, 1.3, 5.072], [2.742, 5.309, 12.545], [5.314, 8.679, 8.279], [4.929, 1.329, 5.925], [4.53, 1.623, 11.778], [7.832, 3.754, 10.439], [2.008, 9.425, 13.09], [9.841, 3.925, 6.799], [6.302, 3.489, 11.001], [9.221, 1.137, 11.599], [1.022, 3.654, 11.321], [1.359, 10.039, 5.318], [8.41, 9.022, 7.266], [3.289, 8.158, 5.498], [5.456, 6.79, 6.295], [8.501, 5.072, 11.144], [3.045, 9.826, 7.511], [9.927, 9.384, 6.837], [4.552, 6.648, 9.903], [8.284, 3.799, 7.26], [2.529, 1.814, 10.14], [9.464, 1.057, 13.193], [10.483, 0.13, 5.963], [10.191, 7.575, 12.079], [7.74, 1.018, 5.846], [6.879, 6.454, 6.989], [4.402, 2.863, 6.005], [0.426, 1.409, 6.833], [0.188, 1.12, 10.868], [3.821, 6.833, 6.278], [3.861, 0.31, 5.235], [4.967, 3.444, 13.486], [9.491, 4.417, 13.555], [8.003, 7.577, 6.661], [0.567, 2.962, 7.225], [3.082, 6.84, 7.756], [1.023, 2.382, 10.276], [7.867, 2.301, 6.832], [8.279, 9.181, 8.858], [9.19, 0.723, 5.092], [6.716, 6.516, 8.608], [3.444, 5.372, 5.651], [4.472, 10.071, 8.284], [1.948, 3.514, 6.65], [0.551, 2.883, 15.024], [4.267, 10.406, 9.833], [2.856, 9.693, 5.881], [9.087, 6.911, 13.084], [8.671, 2.499, 10.944], [3.508, 5.827, 8.945], [6.643, 8.267, 10.616], [9.637, 3.642, 14.957], [8.104, 3.951, 8.852], [0.556, 2.949, 8.843], [3.469, 4.04, 6.601], [1.909, 10.339, 14.404], [7.447, 10.14, 6.628], [9.359, 8.088, 10.828], [5.716, 2.591, 12.271], [2.647, 10.261, 11.877], [1.645, 5.139, 11.332], [0.622, 6.348, 11.61], [3.98, 4.497, 8.106], [5.157, 0.792, 7.459], [2.302, 5.393, 9.894], [8.238, 10.418, 11.146], [3.477, 0.78, 10.931], [7.414, 4.981, 6.564], [8.103, 9.002, 10.421], [0.564, 8.758, 12.734], [8.042, 6.977, 19.608], [4.447, 3.1, 18.109], [1.009, 1.64, 19.548], [0.976, 3.112, 18.143], [9.733, 2.974, 20.032], [7.961, 5.606, 18.052], [6.192, 0.896, 15.587], [2.768, 0.528, 19.715], [6.224, 3.067, 19.978], [1.085, 5.655, 17.816], [2.736, 9.964, 23.714], [6.292, 8.264, 20.1], [2.733, 3.28, 22.189], [4.592, 7.42, 16.418], [6.233, 8.529, 22.195], [9.612, 9.803, 17.702], [4.484, 7.126, 21.709], [9.803, 5.695, 19.748], [9.735, 9.96, 23.719], [7.983, 9.648, 21.902], [2.733, 1.904, 23.661], [9.788, 8.196, 20.133], [4.365, 5.806, 17.753], [4.486, 0.615, 23.286], [4.465, 6.856, 19.664], [9.666, 4.295, 18.325], [2.734, 7.155, 23.664], [0.984, 9.648, 21.899], [0.987, 7.127, 21.708], [6.383, 6.723, 15.324], [0.984, 4.398, 21.896], [6.234, 3.281, 22.189], [7.985, 0.614, 23.287], [2.732, 4.713, 23.716], [7.982, 7.128, 21.708], [2.865, 2.118, 16.088], [4.483, 1.877, 21.705], [7.984, 5.864, 23.288], [0.986, 1.876, 21.703], [9.734, 3.28, 22.189], [8.066, 8.453, 18.282], [6.235, 4.709, 23.718], [7.993, 3.1, 18.14], [4.484, 5.864, 23.29], [7.985, 1.876, 21.704], [6.352, 9.582, 18.426], [0.985, 5.864, 23.287], [9.734, 7.151, 23.662], [4.518, 1.674, 19.619], [4.484, 4.398, 21.901], [2.563, 8.316, 19.831], [9.734, 8.53, 22.193], [6.161, 8.785, 16.473], [4.487, 9.65, 21.898], [9.734, 1.9, 23.658], [1.168, 6.404, 14.691], [2.735, 8.531, 22.192], [8.006, 1.646, 19.547], [0.985, 0.615, 23.285], [6.13, 5.75, 19.736], [2.682, 4.316, 18.383], [6.21, 0.537, 19.889], [6.233, 9.958, 23.723], [2.75, 3.059, 20.024], [9.735, 4.711, 23.716], [2.715, 5.718, 19.799], [6.341, 4.344, 18.262], [7.828, 0.401, 17.929], [0.89, 7.029, 19.548], [6.235, 1.898, 23.656], [7.985, 4.398, 21.899], [6.231, 7.15, 23.664], [8.36, 2.744, 15.29], [7.595, 9.447, 14.149], [3.02, 8.143, 13.371], [10.599, 6.69, 16.264], [7.0, 5.338, 13.147], [6.889, 1.737, 12.912], [2.646, 6.498, 13.797], [7.889, 0.966, 14.443], [5.789, 3.913, 16.212], [2.952, 8.5, 16.48], [3.982, 6.044, 14.893], [9.767, 0.298, 15.98], [0.411, 8.086, 17.763], [1.123, 1.124, 15.622], [4.785, 2.01, 16.195], [9.71, 4.809, 16.195], [2.879, 9.633, 18.154], [4.607, 8.35, 18.337], [5.72, 4.929, 14.496], [9.058, 7.923, 15.945], [9.836, 0.501, 19.408], [4.567, 0.427, 17.846], [1.24, 10.775, 17.643], [7.434, 8.197, 15.303]]}, "run_times": ["melt and quench of 2 cells with the learned potential PET-MAD, 64 runs (168 atoms): 3,478 to 8,667 s each on 4 vCPUs (AMD EPYC).", "r²SCAN relaxation, 128 runs (168 atoms): 98 to 833 s each on 16 vCPUs (AMD EPYC, Intel Xeon).", "HSE06 single point, 4 runs (168 atoms): 520 to 907 s each on 16 vCPUs (AMD EPYC, Intel Xeon)."]}